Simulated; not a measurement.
{"formula": "Sc3ZrCo", "space_group": "C2/m", "property": "magnetocrystalline anisotropy and orbital moments", "method": {"name": "r²SCAN with spin–orbit coupling, in the projected form, by second variation, summed by tetrahedra", "program": "dft", "known_error": "On 20 ferromagnetic metals in our tests, given their measured structures and orders, it had the measured easy direction for 16 and the anisotropy constant within a factor of two for 10, but another order can reverse its sign. r²SCAN has no unique form for spins that can tilt. On 60 random magnets with small cells, in the DFT code but with smearing, older PAW data and coarser k-meshes, the spin–orbit part in its multicollinear form, which we trust less, differed from the projected form's by a median of 21%, and had the other sign for 6. In the projected form, second variation came within 10% of self-consistent runs for 56 of the 58 of those that had both."}, "notes": ["The anisotropy is for 0 K, and includes the dipolar energy. We haven't tested the orbital moments against measurements.", "An element's sites are numbered as they come in the structure.", "The remaining notes are on the crystal's structure and ground state.", "r²SCAN puts the magnetic metals Cr, Fe and Co too low in energy beside many of their compounds, so one that has been made can seem unstable, most of all where that element is among its competing phases.", "r²SCAN can give a metal moments that are too large, or that the real one lacks, and can choose the wrong order."], "values": {"anisotropy_constant_MJ_per_m3": 0.012, "anisotropy_energy_meV_per_magnetic_atom": 0.0081, "easy_axis": "[1 0 0.60]", "hard_axis": "[−0.02 0 1]", "direction_is_clear_of_the_k_point_error": false, "orbital_moments_μB": {"spins along [1 0 0.60]": {"Sc1": -0.003, "Sc2": -0.007, "Sc3": -0.004, "Zr": -0.003, "Co": 0.049}, "spins along b": {"Sc1": -0.004, "Sc2": -0.006, "Sc3": -0.003, "Zr": 0.0, "Co": 0.048}}}, "structure": {"cell": {"a": 17.247, "b": 3.245, "c": 7.628, "beta": 103.31}, "sites": [["Sc", "4i", 0.0035, 0, 0.1974], ["Sc", "4i", 0.1788, 0, 0.8848], ["Sc", "4i", 0.1952, 0, 0.311], ["Zr", "4i", 0.4084, 0, 0.4517], ["Co", "4i", 0.3987, 0, 0.9414]], "relaxed_in": "r²SCAN", "starting_structure": "a calculated one from the Alexandria database"}, "ground_state": {"method": "r²SCAN", "program": "dft", "energy_above_hull_meV_per_atom": 61, "magnetic_order": "ferrimagnetic"}, "notes_on_the_results": {"notes": ["Spin–orbit coupling is added to the collinear state by second variation. In r²SCAN the spin moments within atomic spheres are Sc1 −0.10, Sc2 −0.23, Sc3 −0.21, Co 1.35 μB.", "The easiest direction comes out as [1 0 0.60]. Spins along b cost 0.0081 meV per magnetic atom more, and along [−0.02 0 1], the hardest, 0.0438. The barrier between the first two is K = 0.0125 MJ/m³, to within about 0.0063 from the k-points and how they are summed. K is too near its error, so which direction is easier isn't settled.", "In meV per magnetic atom, the energy along b less that along [1 0 0.60] is made of +0.0139 from spin–orbit coupling in second variation with smearing, −0.0001 from removing the smearing and −0.0057 from the dipolar fields between the atoms (without a sample's shape). Half the change in each element's spin–orbit energy is Sc −0.0069, Zr +0.0380, Co −0.0178. That splits what two elements cause together equally between them, and would add up to the first part if second order were exact.", "Orbital moments are means over a site's atoms, projected on orthogonalised (Löwdin) atomic orbitals, in second variation, and positive where parallel to the atom's spin.", "The dipolar part is summed over the spin density of the run without spin–orbit coupling. It leaves out each atom's field on itself, taking an atom to be all the points that lie nearest to it. With touching spheres as the atoms, it would be −0.0051 meV per magnetic atom, in place of −0.0057.", "In its projected form, r²SCAN sees the spin density only along the direction that is being tested, so a tilt of the spins away from that direction has no exchange field.", "The finest k-mesh has 1,800 points. The directions' energies are summed on it by tetrahedra, which have no smearing but converge more slowly with the k-mesh. The density, the spin and orbital moments and the elements' shares have a Gaussian smearing of 0.1 eV. The PAW data and the cutoff, of 561 eV, are the defaults of the DFT code."]}, "run_times": {"this_property": ["r²SCAN single point (10 atoms, 225 k-points, spin-polarised): 28 s on 8 vCPUs (AMD EPYC).", "NumPy and SciPy, dipolar sum over the spin density: 3 s on 8 vCPUs (AMD EPYC).", "r²SCAN single point with force-theorem magnetic anisotropy, continued from the converged state (10 atoms, 225 k-points, 1,800-point k-mesh for the non-self-consistent bands, spin-polarised): 3.1 min on 8 vCPUs (AMD EPYC).", "Together these used 29 vCPU-minutes."]}}